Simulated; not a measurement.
{"formula": "MnUO4", "space_group": "Imma", "property": "lattice thermal conductivity", "of": {"temperature_K": 600}, "method": {"name": "the phonons' Boltzmann equation with three-phonon, four-phonon and isotope scattering but none by spins, and wave-like tunnelling between branches, on forces from r²SCAN+U", "program": "The DFT code, phono3py 4.13 and FourPhonon 1.3, with our own scripts for the force constants"}, "notes": ["The conductivity is a mean over directions, for the perfect lattice as it is at 0 K, whether or not that survives to this temperature.", "The force constants were fitted to the forces in 118 randomly displaced supercells, with Born charges found by perturbation theory with PBEsol+U, on the crystal as relaxed in that, with a U of 3.9 eV on Mn.", "The forces are those of the ferromagnetic state that was calculated, at 0 K. Heat that the spins carry is left out, and so is their scattering of phonons. That scattering would lower the lattice's part, above all where the spins are disordered. In our test at 300 K, MnF₂, MnO and MnTe, and NiO and Fe₂O₃ with a U, came out at 0.7 to 1.4 times their measured conductivities, but Cr₂O₃ at 3.4 times.", "The strongest bonds set the cubic forces' share, which says little of a loosely held atom.", "The carriers' medians are weighted by the heat that each mode carries, and that of the free path needn't be the product of the other two. These medians follow whichever modes still carry the heat, so more scattering can raise them.", "Branches are counted from the lowest at each wavevector.", "The phonons' mesh has 686 wavevectors, and a listed mode's share of the heat is that of all its equivalent wavevectors together. The modes nearest Γ also stand for the longer waves that the mesh misses, so their shares, and those of the lowest frequencies, depend on the mesh.", "Tunnelling between branches is in the conductivity, and is left out of the shares of the heat and of the medians.", "An element's sites are numbered in the order in which the structure lists them.", "The heat capacity and the diffusivity too are the vibrations' alone.", "Wavevectors q are in the reciprocal axes of the conventional cell.", "The vibrations are calculated without spin–orbit coupling, which can shift them with such heavy atoms.", "The remaining notes are on the crystal's structure and ground state.", "In our tests on oxides of divalent Mn or Ni, the gap in r²SCAN with a U was mostly too narrow, by up to 1.8 eV.", "With spin–orbit coupling a gap in r²SCAN+U is usually too narrow, so it needn't be nearer the real one than the gap without.", "r²SCAN+U can choose the wrong magnetic order, or give one to a crystal that really has none."], "caution": "Some of these results are doubtful; see the notes after them.", "structure": {"cell": {"a": 6.649, "b": 7.007, "c": 6.726}, "sites": [["Mn", "4a", 0, 0, 0], ["U", "4e", 0, 0.25, 0.4823], ["O", "8h", 0, 0.0137, 0.6907], ["O", "8i", 0.2063, 0.25, 0.0188]], "relaxed_in": "r²SCAN+U (U = 1.7 eV on Mn and 1 eV on uranium)", "starting_structure": "a measured one from the Crystallography Open Database"}, "values": {"conductivity_W_per_m_K": 3.5, "conductivity_by_axis_W_per_m_K": {"a": 3.7, "b": 4.2, "c": 2.6}, "isotopically_pure_conductivity_W_per_m_K": 3.5, "conductivity_in_100_nm_grains_W_per_m_K": 3.1, "conductivity_by_axis_within_one_100_nm_grain_W_per_m_K": {"a": 3.3, "b": 3.6, "c": 2.2}, "frequency_below_which_heat_is_carried_in_100_nm_grains_cm-1": {"50%": 81, "90%": 440}, "percent_of_heat_by_the_lowest_three_branches_in_100_nm_grains": 50, "lattice_thermal_diffusivity_mm2_per_s": 1.2, "isochoric_heat_capacity_MJ_per_m3_K": 3.0, "heat_carriers": {"median_free_path_nm": 7.1, "median_speed_km_per_s": 2.6, "median_lifetime_ps": 2.7, "percent_of_heat_capacity_that_carries_half_the_heat": 2.8}, "frequency_below_which_heat_is_carried_cm-1": {"50%": 72, "90%": 414}, "percent_of_heat_by_frequency_cm-1": {"0 to 100": 67, "100 to 200": 15, "200 to 300": 4, "300 to 400": 3, "400 to 500": 5, "500 to 600": 2, "over 600": 4}, "percent_of_heat_by_branch": {"1": 27, "2": 15, "3": 13, "4": 12, "5": 7, "6": 2, "7 to 36": 24}, "modes_that_carry_the_most_heat": [{"branch": 1, "at": "q = (0, 1/7, 0)", "equivalent_wavevectors": 2, "frequency_cm-1": 18, "speed_km_per_s": 2.6, "lifetime_ps": 88, "percent_of_heat": 2.9}, {"branch": 2, "at": "q = (0, 0, 1/7)", "equivalent_wavevectors": 2, "frequency_cm-1": 18, "speed_km_per_s": 2.6, "lifetime_ps": 71, "percent_of_heat": 2.3}, {"branch": 1, "at": "q = (1/7, 1/7, 0)", "equivalent_wavevectors": 4, "frequency_cm-1": 21, "speed_km_per_s": 2.3, "lifetime_ps": 50, "percent_of_heat": 2.2}, {"branch": 1, "at": "q = (1/7, 1/7, 2/7)", "equivalent_wavevectors": 8, "frequency_cm-1": 45, "speed_km_per_s": 3.3, "lifetime_ps": 13, "percent_of_heat": 1.8}, {"branch": 1, "at": "q = (1/7, 1/7, 1/7)", "equivalent_wavevectors": 8, "frequency_cm-1": 33, "speed_km_per_s": 2.8, "lifetime_ps": 12, "percent_of_heat": 1.4}, {"branch": 1, "at": "q = (1/7, 0, 0)", "equivalent_wavevectors": 2, "frequency_cm-1": 11, "speed_km_per_s": 1.5, "lifetime_ps": 93, "percent_of_heat": 1.1}, {"branch": 1, "at": "q = (0, 0, 1/7)", "equivalent_wavevectors": 2, "frequency_cm-1": 11, "speed_km_per_s": 1.5, "lifetime_ps": 83, "percent_of_heat": 1.0}, {"branch": 4, "at": "q = (1/7, 1/7, 1/7)", "equivalent_wavevectors": 8, "frequency_cm-1": 66, "speed_km_per_s": 4.8, "lifetime_ps": 2.8, "percent_of_heat": 1.0}], "heat_capacity_weighted_anharmonic_linewidth_percent_of_frequency": 6.3, "cubic_forces_at_classical_thermal_displacements_percent_of_harmonic": 20, "four_phonon_percent_of_heat_carrying_phonons_scattering": 12, "tunnelling_percent_of_conductivity": 16}, "ground_state": {"method": "r²SCAN+U", "program": "dft", "energy_above_hull_meV_per_atom": 17, "magnetic_order": "ferromagnetic"}, "notes_on_the_results": {"notes": ["The conductivity would be 12% higher without four-phonon scattering, and 1% lower in the relaxation-time approximation.", "Our own correction for the longest sound waves, which phono3py's mesh samples poorly, gives 6% of the conductivity.", "The grains' walls are taken to scatter every phonon. The conductivity in grains includes 0.57 W/(m K) of tunnelling, which was calculated again with the walls' scattering added to the modes' widths. The values by axis within one grain include tunnelling.", "Tunnelling isn't calculated again for the mean values without four-phonon scattering and with one isotope of each element, but is held at 0.57 W/(m K).", "By the fitted force constants, the lowest optical mode at Γ is 37 cm⁻¹, moving the atoms mostly along c, with 82% of its kinetic energy on U and 18% on O (11% on O2); and the lowest mode of the waves that double the cell, at q = (1/2, 1/2, 0), is 55 cm⁻¹, moving the atoms mostly along c, with 81% of its kinetic energy on U and 11% on O. Under 40 cm⁻¹ the fit can be off by tens of cm⁻¹, and can hide a weak instability. A mode can be low because its atoms are heavy, so these shares needn't show which atom is held most loosely.", "At 600 K its phonons are strongly damped. Heat then also shifts their frequencies, which is left out, and can change the value by a third or more.", "A separate calculation of its harmonic spectrum, by frozen waves, found no imaginary mode at its own wavevectors."], "on_the_method": {"known_error": "In our test of r²SCAN near 300 K on 7 crystals with such strongly damped phonons, it was typically a factor of 1.4 from the measured value, and mostly too low. None of those was a metal or a magnet, or held hydrogen."}}, "run_times": {"this_property": ["Drawing of randomly displaced supercells: 2 s on 4 vCPUs (AMD EPYC).", "r²SCAN+U single point, 122 runs (spin-polarised): from 36 s (36 atoms, 12 k-points) to 2.8 min (60 atoms, 16 k-points) on 16 vCPUs, summing to 2.7 h.", "PBEsol+U single point, 2 runs (12 atoms, spin-polarised): 11 s (4×4×4 k-mesh) and 22 s (256 k-points) on 4 vCPUs (AMD EPYC).", "PBEsol+U relaxation (12 atoms, 108 k-points, spin-polarised, 12 steps): 54 s on 16 vCPUs (AMD EPYC).", "PBEsol+U single point with band energies (12 atoms, 256 k-points, bands at 153 k-points, spin-polarised): 17 s on 16 vCPUs (AMD EPYC).", "PBEsol+U single point with band energies (12 atoms, 256 k-points, bands at 34 k-points, spin-polarised): 36 s on 4 vCPUs (AMD EPYC).", "PBEsol+U DFPT permittivity and Born charges with their ground state (12 atoms, 192 k-points, 384-point k-mesh for the field's response in a reduced basis, 640-point k-mesh for the sum of the electric susceptibility, spin-polarised): 3.8 min on 16 vCPUs (AMD EPYC).", "phono3py and FourPhonon, phonon Boltzmann transport with three-phonon scattering and randomly sampled four-phonon processes, after a fit of force constants to given forces (12 atoms, 686 three-phonon q-points): 4.4 min on 16 vCPUs (AMD EPYC).", "Together these used 47 vCPU-hours."]}}